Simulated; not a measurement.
{"fragment": "CO2", "formula": "CO2", "covered_by": "CO*, 12 in the cell, or 8.9 a nm²", "face": "Ru(10-15)", "about": "Part of a network of reactions for the thermal atomic layer deposition of Ru on itself. The slab was cut from the crystal at rev-vdW-DF2's lattice (a = 2.711, c = 4.276 Å), and is 7.2 Å thick, with its lowest 50% of atoms held. It has narrow (0001) terraces, between steps of both close-packed sorts. In rev-vdW-DF2's tests of this slab with Cl, CO and an adatom, a finer k-mesh than the energies' moved an energy of adsorption by up to 0.01 eV (0.6%), a wider cell (where the site was the same) by 0.01 eV (0.6%), and more held layers by 0.13 eV (7.0%), where the percentages are of those energies' mean size.", "method": "Plane-wave PAW DFT in our DFT code. rev-vdW-DF2 made the structures and vibrations, from starts that learned potentials proposed, and r²SCAN+rVV10, optB88-vdW and RPBE are single points on those structures. optB88-vdW is close kin to rev-vdW-DF2, so their agreement shows little. RPBE has no dispersion, so it binds large fragments too weakly, to the slab and to each other. A star marks what is adsorbed. Energies are electronic, with no zero-point energy unless they say so. PET-MAD ran with D3 dispersion. The slab is Ru80, with its lowest 40 atoms held, in a cell of 1.35 nm² by 25 Å, with a dipole correction. Its k-mesh is 2×2 shifted for structures and 3×3 for energies, which are extrapolated from a Gaussian smearing of 0.2 eV. Each energy had a search for lower electronic states. rev-vdW-DF2's also tested for a magnet, and the other methods have spin only where it found one. In a bond or a structure the slab's atoms are marked (s) and the layer's (l), and z is from the slab's highest atom under the layer alone. Atoms count as bonded within 1.22 times the sum of their covalent radii plus 0.1 Å, and hollows of different stacking aren't told apart. Wavenumbers are with the slab held still, so by the reduced mass the stretch of a bond to one of its atoms is too low, by up to about half where that atom is much the lighter. The layer is held still too, so the stretch of a heavy atom's bond to one of its light atoms can be several times too low. The layer's copies are spectators, and whatever the equation names is added to them. Every structure has that same count, which stay whole on the slab but are arranged anew, and its energy is taken against the layer alone, as its own search arranged it, which needn't be the lowest way. What is added can squeeze the spectators into the rest of a small cell, which can cost more than on a wide face at this coverage. Only a metal atom that is added, bare or in a complex, may bond to spectators, and not if one of its ligands is their like. Any other bond to one counts as another species, and so as another step. Whether such a layer would form, or last at a process's temperature, isn't tested here.", "the_layer_alone_in_rev-vdW-DF2": {"copies_by_their_bonds": {"C to 2 Ru": 8, "C to 1 Ru": 4}}, "known_errors": ["Against 9 binding energies of H, O and small molecules on Ru, Rh and Ir, derived from measurements, the mean absolute error was 0.33 eV (29% of the mean size) in rev-vdW-DF2, 0.49 (43%) in r²SCAN+rVV10, 0.33 (29%) in optB88-vdW and 0.29 (25%) in RPBE. In rev-vdW-DF2, all of them were too strong. RPBE's error is mostly that of NH₃ and two alkanes, which it binds too weakly or not at all. In rev-vdW-DF2, 7 differences between them of over 0.2 eV (0.61 on average) were 25% off, and 100% had the right sign. So rev-vdW-DF2 missed our pass mark (0.2 eV and 25%, with differences under 50% off and 85% right in sign). Trends between faces are barely tested. No measured case had a halogen, a precursor or a large ligand, or was on Mo or a compound.", "That check is of clean faces. Among spectators only two values were checked, water's binding among O on Ru and CO's barrier to burning among O on Rh (with 0.44 of a layer, against the measured 0.5), and the mean absolute error was 0.18 eV (20% of the mean size) in rev-vdW-DF2, 0.33 (37%) in r²SCAN+rVV10, 0.18 (21%) in optB88-vdW and 0.27 (30%) in RPBE. These are too few for a pass.", "A lower arrangement may exist. A fragment that is no step's reactant has seldom had such a start.", "Of 161 random states and tops on covered faces, a search twice as long from another seed found one lower by over 0.1 eV for 29 (18%), by 1.12 eV at most, and only a higher one for 25. It found one for 1 of the 2 that had none.", "In 14 random cases with no spin in the narrower cells, VASP's r²SCAN+rVV10 gave the saddles' heights over their two ends within 0.008 eV of this program's on average (1.0% of their mean size), and 0.04 eV at worst."], "search": "The learned potential PET-MAD relaxed 64 starts, and then 32 changes to the lowest. Another learned potential relaxed the lowest again. DFT relaxed 5 of the proposed structures.", "reaction": "CO2(g) → CO2*", "its_energy_eV": {"covered": {"rev-vdW-DF2": -0.42, "r²SCAN+rVV10": -0.74, "optB88-vdW": -0.35, "RPBE": 1.02, "range": "1.76 eV, 278% of their mean size (0.39 eV without RPBE)", "signs": "differ, but only by RPBE's"}, "clean": {"rev-vdW-DF2": -1.19, "r²SCAN+rVV10": -1.48, "optB88-vdW": -1.13, "RPBE": -0.19}}, "rise_from_the_clean_face_eV": {"rev-vdW-DF2": 0.78, "r²SCAN+rVV10": 0.74, "optB88-vdW": 0.78, "RPBE": 1.21, "range": "0.47 eV, 54% of their mean size (0.04 eV without RPBE)", "signs": "agree"}, "in_rev-vdW-DF2": {"bonded": "O to 2 Ru; C to 2 Ru; O to 1 Ru", "bonded_on_the_clean_face": "O to 1 Ru; C to 1 Ru; O to 2 Ru", "bonds_to_the_slab_Å": {"O1–Ru(s)": [2.13, 2.17], "C2–Ru(s)": [2.1, 2.53], "O3–Ru(s)": [2.11]}, "own_bonds_Å": {"O1–C2": 1.33, "C2–O3": 1.27}, "bader_charge_e": -0.89, "bader_charges_e": {"O1": -1.01, "C2": 1.16, "O3": -1.04}, "work_function_eV": {"the_layer_alone": 6.73, "with_it": 6.71}, "wavenumbers_cm-1": "185 249 266 334 365 406 714 1021 1349", "to_the_nearest_spectators_Å": ["O3–C(l) 2.88", "O3–C(l) 2.92", "O1–C(l) 2.93"], "structure_Å": "O1 0.00 0.00 1.00; C2 -1.11 -0.32 0.34; O3 -2.23 -0.20 0.93; Ru(s) 1.31 -1.22 -0.15; Ru(s) 0.97 1.57 -0.15; Ru(s) -0.96 -1.37 -1.48; Ru(s) -3.34 -0.30 -0.86; C(l) -3.02 2.56 1.03; C(l) -2.43 -3.11 1.04; C(l) 1.06 -2.69 1.43"}, "run_times": ["a search for a fragment's layers with the learned potential PET-MAD (136 atoms): 5,752 s on 16 vCPUs (AMD EPYC).", "anneals by molecular dynamics, and relaxations with a learned potential, and not DFT (104 atoms): 30 s on one shared H100.", "relaxations with a learned potential, and not DFT, 2 runs (104 to 107 atoms): 3 to 5 s each on one shared H100.", "rev-vdW-DF2 relaxation of a slab in our DFT code, 10 runs (104 to 107 atoms): 330 to 1,124 s each on 16 vCPUs (AMD EPYC, Intel Xeon).", "rev-vdW-DF2 single point on a slab in our DFT code, with a search for lower electronic states, 3 runs (104 to 107 atoms): 109 to 753 s each on 16 vCPUs (AMD EPYC, Intel Xeon).", "a search for a fragment's poses with the learned potential PET-MAD (83 atoms): 687 s on 16 vCPUs (Intel Xeon).", "a search for a fragment's poses among spectators with the learned potential PET-MAD (107 atoms): 469 s on 16 vCPUs (AMD EPYC).", "r²SCAN+rVV10 single point on a slab in our DFT code, with a search for lower electronic states, 2 runs (104 to 107 atoms): 293 to 351 s each on 16 vCPUs (AMD EPYC).", "optB88-vdW single point on a slab in our DFT code, with a search for lower electronic states, 2 runs (104 to 107 atoms): 87 to 145 s each on 16 vCPUs (AMD EPYC).", "RPBE single point on a slab in our DFT code, with a search for lower electronic states, 2 runs (104 to 107 atoms): 69 to 77 s each on 16 vCPUs (AMD EPYC).", "rev-vdW-DF2 force constants of an adsorbate by finite differences in our DFT code (107 atoms): 498 s on 16 vCPUs (AMD EPYC)."]}